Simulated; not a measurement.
{"formula": "Cs2O", "space_group": "R-3m", "property": "point defect", "of": {"defect": "Cl on O's site"}, "method": {"name": "r²SCAN+rVV10 supercell at one k-point, searched from several starting structures in PBEsol, relaxed in VASP, given its energies by single points in our DFT code, corrected for its size, and set against HSE06's band edges", "program": "VASP 6.6.1 for the supercells' structures, with our DFT code for their energies, our DFT code for the band edges and the permittivity, and pydefect 0.10.1 for the correction", "known_error": "Twenty donors' levels were 0.15 eV from measured ones on average, but the seven deeper than 0.1 eV were 0.4 off and the worst 1.4; formation energies were 0.5 eV off for Schottky and Frenkel pairs, nearly all in halides, and a like calculation of neutral oxygen vacancies was 0.8 eV off. All those tests but the oxygen vacancies' had VASP's energies for the supercells, and not our DFT code's. The cells weren't relaxed again in our DFT code, which would usually change the energies only slightly."}, "notes": ["Charges from +1 to −1 were calculated, in a supercell of 48 atoms whose images lie 11.5 Å apart. There, at one mean-value k-point, away from Γ, VASP relaxed ten defect structures with PBEsol, and then, with r²SCAN+rVV10, the best at each charge that the defect held. A relaxation stops, often at its first step in the second functional, once it is predicted to gain under 4 meV more in the first or 8 meV in the second, and that gain is counted. One that runs out of steps may have up to 50 meV left. The size correction (after Kumagai and Oba) uses a static permittivity of 5.5 to 13.6 by axis.", "Only the nearest neighbours are listed, so longer bonds may be left out.", "The remaining notes are on the crystal's structure and ground state.", "The gap in r²SCAN+rVV10 is typically 20 to 30% too narrow, by our tests."], "caution": "Some of these results are doubtful; see the notes after them.", "values": {"host_band_gap_eV": 2.26, "stable_charges": [1, 0], "further_charges_may_be_stable": true, "transition_levels": [{"charges": "+1/0", "above_valence_band_eV": 2.21, "below_conduction_band_eV": 0.05, "kind": "shallow donor"}], "formation_energy_with_fermi_level_at_valence_band_top_eV": {"+1": -1.04, "0": 1.17}, "formation_energy_with_fermi_level_in_mid_gap_eV": 0.09, "growth_for_these_energies": {"favours_the_defect": "most", "chemical_potentials_from_elements_at_0_K_eV": {"Cl": -4.69, "O": -3.41}, "in_equilibrium_with": ["solid Cs₁₁O₃ from the Materials Project", "solid Cs₃OCl from the Materials Project"]}}, "structure": {"cell": {"a": 4.132, "c": 19.421}, "sites": [["Cs", "6c", 0, 0, 0.2553], ["O", "3a", 0, 0, 0]], "relaxed_in": "r²SCAN+rVV10", "starting_structure": "a measured one from the Crystallography Open Database"}, "ground_state": {"method": "r²SCAN+rVV10", "program": "our DFT code", "energy_above_hull_meV_per_atom": 0, "magnetic_order": "none"}, "notes_on_the_results": {"notes": ["Aligned by the mean electrostatic potential, HSE06's valence-band top lies 0.58 eV below r²SCAN+rVV10's, and its conduction-band bottom 0.12 eV above r²SCAN+rVV10's, whose gap is 1.57 eV with the supercell's settings. Unless it is said below, a deep level stays put while those edges move, so its depth changes by that edge's shift.", "The formation energies and levels are from single points in our DFT code with r²SCAN+rVV10, at the same k-point, on the structures that VASP relaxed: the perfect cell's and the defect's at a charge of +1. The elements' energies are our DFT code's too, as the chemical potentials are. The structures, the spins, the orbitals that decide which states count and the band masses are VASP's. So are r²SCAN's own gap and band edges above.", "The level (+1/0) is shallow: no deeper state of its electron was found by a search that began in PBEsol, and a hydrogen-like model with a calculated band mass of 0.37 free-electron masses binds it by roughly 0.05 eV.", "At a charge of +1, it has 6 Cs at 3.23 Å, where O had 6 Cs at 2.83 Å.", "At a charge of −1 the extra electrons spread widely from each of the search's usual starting structures that settled in PBEsol, whose conduction band lies too low. So four distorted starting structures were relaxed again at a k-point where that band lies 0.84 eV higher. None gave a settled structure with those electrons localised in the gap. A DX centre isn't ruled out.", "Cl₂ and O₂ are taken as no richer than at 1000 K and 1 bar, and all else is at 0 K. With the Fermi level less than 1.04 eV above the valence-band top its energy is below zero, so it would form until it had pushed the Fermi level back. The supercell's shape and volume were held, and the strain around this Cl reaches its images, so the formation energies may be too high or too low."]}, "run_times": {"this_property": ["Our DFT code, r²SCAN single point, 2 runs (3 atoms): 4 s (108 k-points) and 6 s (500 k-points) on 4 vCPUs (AMD EPYC).", "Our DFT code, r²SCAN single point with band energies, 3 runs (3 atoms, 108 k-points): from 4 s (bands at 11 k-points) to 5 s (bands at 19 k-points) on 4 vCPUs (AMD EPYC), summing to 14 s.", "Our DFT code, HSE06 single point with band energies (3 atoms, 108 k-points, bands at 1 k-point): 6 s on 16 vCPUs (AMD EPYC).", "Our DFT code, r²SCAN single point with band energies (3 atoms, 196 k-points, bands at 4 k-points): 3 s on 4 vCPUs (AMD EPYC 9R45).", "Our DFT code, r²SCAN DFPT Γ-point phonons, permittivity and Born charges with their ground state (3 atoms, 196 k-points, further k-points of its own for the field's response): 29 s on 4 vCPUs (Intel Xeon Platinum 8488C).", "pydefect, finite-size charge corrections, 9 runs: 2 to 3 s each on 4 vCPUs (Intel Xeon), summing to 20 s.", "Our DFT code, r²SCAN+rVV10 single point, 2 runs (48 atoms, 1 k-point): 20 s (charged cell) and 50 s on 4 vCPUs (Intel Xeon).", "Our DFT code, r²SCAN+rVV10 single point with band energies (3 atoms, 196 k-points, bands at 4 k-points): 7 s on 4 vCPUs (Intel Xeon).", "Its runs, timed or not, include those on the perfect crystal, and any on an element, but not those behind its hull of competing phases."]}}